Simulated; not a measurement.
{"formula": "PtAgZn2", "space_group": "Fm-3m", "property": "optical response and colour of a metal", "method": {"name": "r²SCAN", "program": "dft", "known_error": "In our tests on 21 metals, its reflectance near 633 nm missed the measured one by 4 percentage points in the median, but by 19 to 28 in copper, TiN and AuAl₂, and in an earlier test by 38 in VN."}, "notes": ["The spectrum is that of independent particles, without local fields or spin–orbit coupling. The free electrons' damping isn't calculated, but taken as 0.1 eV. The transitions between bands are smeared by 0.1 eV, and their lifetimes, which would smooth peaks and dips, are left out.", "A reflectance is a flat surface's at normal incidence, and the colour is that of its mirror reflection in daylight. They and ε are means over polarisations. The film is free-standing and has that mean ε, and the sunlight is AM1.5G. The sphere is far smaller than the wavelength, and a value for a range is a mean over photon energy.", "r²SCAN puts the filled d bands of Ag too high, so any transitions from them begin too low, in a true metal by some tenths of an eV.", "The lowest plasmon is taken as the first energy at which ε₁ rises through zero with an ε₂ under 2, or under 5 if that zero is sharp. The strongest peak of energy loss can lie far higher. Over 8 eV ε₁ often grazes zero, so the plasmon can be many eV wide, and another zero could have counted. Its energy hasn't been tested against measurement."], "values": {"unscreened_plasma_energy_of_free_electrons_eV": 8.53, "lowest_plasmon_eV": 12.38, "interband_onset_eV": null, "reflectance_percent": {"450 nm": 47, "550 nm": 83, "633 nm": 91, "650 nm": 92}, "permittivity_at_633_nm": {"ε1": -16, "ε2": 3.1}, "interband_ε2": {"0.5 eV": 62, "0.75 eV": 38, "1 eV": 16, "1.25 eV": 8.6, "1.5 eV": 4.9, "2 eV": 2.0, "3 eV": 4.8, "5 eV": 5.1}, "plasmonic_quality_−ε1/ε2_at_633_nm": 5.1, "colour_CIELAB": {"L*": 92, "a*": -2, "b*": 28, "C*": 28}, "sunlight_absorbed_by_an_opaque_piece_percent": 17, "daylight_through_a_10_nm_film_percent": 57, "absorption_of_a_small_sphere_in_water_um2_per_um3": {"400 to 700 nm": 37, "700 to 1350 nm": 0.98}, "mean_interband_ε2_from_800_to_2500_nm": 22}, "structure": {"cell": {"a": 6.179}, "sites": [["Pt", "4a", 0, 0, 0], ["Ag", "4b", 0.5, 0.5, 0.5], ["Zn", "8c", 0.25, 0.25, 0.25]], "relaxed_in": "r²SCAN", "starting_structure": "a calculated one from the Alexandria database"}, "ground_state": {"method": "r²SCAN", "program": "dft", "energy_above_hull_meV_per_atom": 38, "magnetic_order": "none"}, "notes_on_the_results": {"notes": ["The mean ε₁ first rises through zero at 3.24 eV, but with an ε₂ of 4.8 that is too damped to count as a plasmon. With such a loss a zero counts only if its width is under a fifth of its energy, and this one's width is 1.05 eV. The lowest zero that is sharp, or has little loss, is the plasmon at 12.38 eV.", "Up to 8 eV, the mean ε₂ of the transitions between bands has local peaks of 67 at 0.5 eV, 8.7 at 4.0 eV and 5.2 at 7.1 eV. It is already over 1 at 0.3 eV, the lowest energy that is looked at, so no onset is given. A clear window, in which it stays under 1 just above the plasmon, is looked for only where the plasmon lies under 5 eV.", "Between 0.5 and 5 eV, a small sphere of it in water absorbs with its most prominent peak at 2.62 eV, where its cross-section for each volume is 68 μm² per μm³ and ε is −3.8 + 4.1i. By 5 eV that cross-section has risen further, to 88. The sphere's plasmon needs ε₁ near −3.5 and a small ε₂."]}, "run_times": {"this_property": ["r²SCAN single point with independent-particle optics (4 atoms, 1,024 k-points, 56 bands, k·p interpolation between the k-points): 22 s on 4 vCPUs (AMD EPYC)."]}}